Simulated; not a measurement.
{"formula": "Ag3IrF7", "space_group": "Cm", "property": "infrared spectrum", "method": {"name": "PBEsol+U (U = 2.5 eV on Ir), from the harmonic vibrations at Γ and the Born charges", "program": "dft", "known_error": "In our tests of r²SCAN on 200 measured infrared and Raman lines of 41 crystals, half of the frequencies were within 1.6% and nine in ten within 7%, soft ones worst, but no intensity was compared with a measurement; none of those tests was on a magnet or was in PBEsol+U."}, "notes": ["By symmetry, the optical modes are 17A′ + 13A″, seen in both Raman and infrared spectra.", "Only a few kinds of bond are examined in naming a mode's motion, so it may also stretch others.", "The lines are at their harmonic, transverse frequencies. Stability away from Γ wasn't calculated. Intensities are areas, averaged over directions and for a mole of the formula as it's written. A relative one has the largest as 100. Brackets give the direction of the field that is absorbed. Only the main shares of the kinetic energy are given.", "The remaining notes are on the crystal's structure and ground state.", "The ground state's two gaps alone don't show whether spin–orbit coupling has inverted the bands.", "The magnetic orders were compared without spin–orbit coupling, which is strong on Ir, and can change which is lowest.", "r²SCAN can choose the wrong magnetic order, or give one to a crystal that really has none."], "caution": "Some of these results are doubtful; see the notes after them.", "structure": {"cell": {"a": 8.263, "b": 7.497, "c": 5.935, "beta": 119.94}, "sites": [["Ag", "2a", 0, 0, 0], ["Ag", "4b", 0.0219, 0.2313, 0.4138], ["Ir", "2a", 0.5185, 0, 0.9295], ["F", "2a", 0.0332, 0, 0.6497], ["F", "2a", 0.3961, 0, 0.1457], ["F", "2a", 0.6548, 0, 0.7325], ["F", "4b", 0.1757, 0.3124, 0.1609], ["F", "4b", 0.3649, 0.1863, 0.7011]], "relaxed_in": "r²SCAN", "starting_structure": "a calculated one from the Alexandria database"}, "values": {"infrared_active_lines": 30, "strongest_line_cm-1": 538, "its_intensity_km_per_mol": 455, "total_intensity_km_per_mol": 2015, "highest_polar_longitudinal_frequency_cm-1": 581, "lines": [{"frequency_cm-1": 48, "symmetry": "A″ (∥ b)", "relative_intensity": 3, "raman_active": true, "kinetic_energy": "F 51%, Ag 47%"}, {"frequency_cm-1": 53, "symmetry": "A′ (⊥ b)", "relative_intensity": 2, "raman_active": true, "kinetic_energy": "Ag 85%"}, {"frequency_cm-1": 68, "symmetry": "A″ (∥ b)", "relative_intensity": 0, "raman_active": true, "kinetic_energy": "Ag 90%"}, {"frequency_cm-1": 70, "symmetry": "A′ (⊥ b)", "relative_intensity": 12, "raman_active": true, "kinetic_energy": "Ag 56%, F 28%, Ir 17%"}, {"frequency_cm-1": 80, "symmetry": "A′ (⊥ b)", "relative_intensity": 10, "raman_active": true, "kinetic_energy": "Ag 48%, Ir 28%, F 23%"}, {"frequency_cm-1": 81, "symmetry": "A″ (∥ b)", "relative_intensity": 4, "raman_active": true, "kinetic_energy": "Ag 47%, F 44%"}, {"frequency_cm-1": 90, "symmetry": "A″ (∥ b)", "relative_intensity": 0, "raman_active": true, "kinetic_energy": "Ag 67%, F 29%"}, {"frequency_cm-1": 96, "symmetry": "A′ (⊥ b)", "relative_intensity": 0, "raman_active": true, "kinetic_energy": "Ag 54%, F 32%"}, {"frequency_cm-1": 96, "symmetry": "A″ (∥ b)", "relative_intensity": 3, "raman_active": true, "kinetic_energy": "Ag 47%, F 46%"}, {"frequency_cm-1": 102, "symmetry": "A′ (⊥ b)", "relative_intensity": 0, "raman_active": true, "kinetic_energy": "Ag 66%, F 29%"}, {"frequency_cm-1": 113, "symmetry": "A′ (⊥ b)", "relative_intensity": 0, "raman_active": true, "kinetic_energy": "F 83%", "motion": "turns IrF₆ groups"}, {"frequency_cm-1": 116, "symmetry": "A″ (∥ b)", "relative_intensity": 2, "raman_active": true, "kinetic_energy": "F 49%, Ag 37%", "motion": "stretches Ag–F"}, {"frequency_cm-1": 164, "symmetry": "A′ (⊥ b)", "relative_intensity": 6, "raman_active": true, "kinetic_energy": "Ag 55%, F 45%"}, {"frequency_cm-1": 184, "symmetry": "A″ (∥ b)", "relative_intensity": 0, "raman_active": true, "kinetic_energy": "F 99%", "motion": "bends IrF₆ groups"}, {"frequency_cm-1": 203, "symmetry": "A′ (⊥ b)", "relative_intensity": 3, "raman_active": true, "kinetic_energy": "F 93%", "motion": "bends IrF₆ groups"}, {"frequency_cm-1": 206, "symmetry": "A′ (⊥ b)", "relative_intensity": 2, "raman_active": true, "kinetic_energy": "F 97%", "motion": "bends IrF₆ groups"}, {"frequency_cm-1": 221, "symmetry": "A″ (∥ b)", "relative_intensity": 3, "raman_active": true, "kinetic_energy": "F 92%", "motion": "bends IrF₆ groups"}, {"frequency_cm-1": 226, "symmetry": "A″ (∥ b)", "relative_intensity": 0, "raman_active": true, "kinetic_energy": "F 98%", "motion": "bends IrF₆ groups"}, {"frequency_cm-1": 226, "symmetry": "A′ (⊥ b)", "relative_intensity": 2, "raman_active": true, "kinetic_energy": "F 93%", "motion": "bends IrF₆ groups"}, {"frequency_cm-1": 256, "symmetry": "A′ (⊥ b)", "relative_intensity": 11, "raman_active": true, "kinetic_energy": "F 89%", "motion": "bends IrF₆ groups"}, {"frequency_cm-1": 286, "symmetry": "A′ (⊥ b)", "relative_intensity": 8, "raman_active": true, "kinetic_energy": "F 88%", "motion": "bends IrF₆ groups"}, {"frequency_cm-1": 294, "symmetry": "A″ (∥ b)", "relative_intensity": 27, "raman_active": true, "kinetic_energy": "F 91%", "motion": "bends IrF₆ groups"}, {"frequency_cm-1": 320, "symmetry": "A″ (∥ b)", "relative_intensity": 5, "raman_active": true, "kinetic_energy": "F 90%", "motion": "stretches Ag–F"}, {"frequency_cm-1": 352, "symmetry": "A′ (⊥ b)", "relative_intensity": 42, "raman_active": true, "kinetic_energy": "F 89%", "motion": "stretches Ag–F"}, {"frequency_cm-1": 505, "symmetry": "A′ (⊥ b)", "relative_intensity": 63, "raman_active": true, "kinetic_energy": "F 82%, Ir 18%", "motion": "stretches Ir–F antisymmetrically"}, {"frequency_cm-1": 511, "symmetry": "A′ (⊥ b)", "relative_intensity": 9, "raman_active": true, "kinetic_energy": "F 97%", "motion": "stretches Ir–F antisymmetrically"}, {"frequency_cm-1": 534, "symmetry": "A″ (∥ b)", "relative_intensity": 65, "raman_active": true, "kinetic_energy": "F 88%", "motion": "stretches Ir–F antisymmetrically"}, {"frequency_cm-1": 538, "symmetry": "A′ (⊥ b)", "relative_intensity": 100, "raman_active": true, "kinetic_energy": "F 84%, Ir 16%", "motion": "stretches Ir–F antisymmetrically"}, {"frequency_cm-1": 561, "symmetry": "A″ (∥ b)", "relative_intensity": 52, "raman_active": true, "kinetic_energy": "F 93%", "motion": "stretches Ir–F antisymmetrically"}, {"frequency_cm-1": 577, "symmetry": "A′ (⊥ b)", "relative_intensity": 7, "raman_active": true, "kinetic_energy": "F 97%", "motion": "stretches Ir–F"}]}, "ground_state": {"method": "r²SCAN", "program": "dft", "energy_above_hull_meV_per_atom": 17, "magnetic_order": "ferromagnetic", "kind_of_order_is_decided_in_this_method": false}, "notes_on_the_results": {"notes": ["Those differ slightly, which adds to the error of any difference between the runs, and can by itself fail a check.", "In r²SCAN the gap is under 0.3 eV, so the crystal was relaxed again in PBEsol+U, with a U of 2.5 eV on Ir. These results are for that crystal, and the structure that is given is the one from which it began. The new cell is 0.3% smaller, and its gap on the k-mesh is 0.44 eV.", "The Born charges, as means over directions and each element's atoms, are 1.34 for Ag, 3.62 for Ir and −1.09 for F. A line's dipole needn't follow from the mean Born charges, since their principal values run from 1.04 to 1.62 for Ag, from 2.59 to 4.18 for Ir and from −2.07 to −0.43 for F.", "Spin–orbit coupling may invert the bands, and these values, which leave it out, could then be far off.", "The remaining notes are on the crystal's structure and ground state.", "The magnetic order is undecided, since the lowest states are too close to rank with confidence.", "The gap depends on the order: in r²SCAN and on the same k-points, another state, with opposed spins and no net moment, has a gap that is 0.10 eV wider.", "Without a U, the gap in r²SCAN of a compound with moments on an open d shell can be several times too narrow.", "Spin–orbit coupling takes the ground state's largest spin moment from 0.47 to 0.31 μB."]}, "run_times": {"this_property": ["PBEsol+U single point, 10 runs (11 atoms, spin-polarised): from 13 s (36 k-points, light settings) to 1.7 min (288 k-points) on 4 vCPUs (Intel Xeon), summing to 6.1 min.", "PBEsol+U search for the lowest filling of the orbitals, 2 runs (11 atoms, 18 k-points, spin-polarised, light settings): 15 to 79 s each on 4 vCPUs (Intel Xeon).", "PBEsol+U single point, 2 runs (11 atoms, spin-polarised): 28 s (36 k-points, light settings) and 50 s (60 k-points) on 4 vCPUs (Intel Xeon).", "PBEsol+U relaxation (11 atoms, 120 k-points, spin-polarised, 10 steps): 20 s on 16 vCPUs (AMD EPYC).", "PBEsol+U single point with band energies, 3 runs (11 atoms, 252 k-points, spin-polarised): from 23 s (bands at 34 k-points) to 55 s (bands at 225 k-points) on 16 vCPUs (Intel Xeon), summing to 1.7 min.", "PBEsol+U DFPT Γ-point phonons, permittivity and Born charges with their ground state (11 atoms, 252 k-points, further k-points of its own for the field's response, spin-polarised): 2.2 min on 16 vCPUs (AMD EPYC).", "Together these used 1.7 vCPU-hours."]}}